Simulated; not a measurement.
{"formula": "Li2AgLaI6", "space_group": "R3", "property": "electric field gradients and quadrupole couplings", "method": {"name": "r²SCAN+rVV10", "program": "dft", "known_error": "In our tests on 74 crystals, 83 quadrupole couplings of various elements lay typically 10% from the measured ones, and within 25% four times in five, though small ones can be far off."}, "notes": ["The gradients are for atoms at rest. Vzz is the tensor's principal value of largest size. A coupling is the size of eQVzz/h, for the isotope's tabulated quadrupole moment Q (Stone, IAEA, INDC(NDS)-0833, 2021). A site's number counts its element's sites in the structure's order.", "Spin–orbit coupling is left out, which can move the gradients at and beside I. In our tests it moved some heavy elements' by next to nothing, and Bi's in Bi₂Se₃ by over half.", "The remaining notes are on the crystal's structure and ground state.", "r²SCAN+rVV10 puts Cu's and Ag's filled d levels too high, so such a compound's gap is typically 1 to 2 eV too narrow, and can close.", "With spin–orbit coupling a gap in r²SCAN+rVV10 is usually too narrow, so it needn't be nearer the real one than the gap without."], "caution": "The crystal's structure or ground state is in some doubt; see the notes after the results.", "values": {"sites": {"Li1": {"Vzz_1e21_V_per_m2": 0.012, "asymmetry": 0.0, "isotope": "7Li", "quadrupole_coupling_size_MHz": 0.012, "highest_NQR_line_MHz": 0.006}, "Li2": {"Vzz_1e21_V_per_m2": -0.013, "asymmetry": 0.0, "isotope": "7Li", "quadrupole_coupling_size_MHz": 0.012, "highest_NQR_line_MHz": 0.006}, "Ag": {"Vzz_1e21_V_per_m2": 0.6, "asymmetry": 0.0}, "La": {"Vzz_1e21_V_per_m2": 0.68, "asymmetry": 0.0, "isotope": "139La", "quadrupole_coupling_size_MHz": 3.37, "highest_NQR_line_MHz": 0.722}, "I1": {"Vzz_1e21_V_per_m2": 6.11, "asymmetry": 0.71, "Vzz_axis": "at 15° to its shortest bond (to Li)", "isotope": "127I", "quadrupole_coupling_size_MHz": 102, "highest_NQR_line_MHz": 28.2}, "I2": {"Vzz_1e21_V_per_m2": 8.06, "asymmetry": 0.42, "Vzz_axis": "at 72° to its shortest bond (to Li)", "isotope": "127I", "quadrupole_coupling_size_MHz": 134, "highest_NQR_line_MHz": 39.0}}}, "structure": {"cell": {"a": 7.503, "c": 21.162}, "sites": [["Li", "3a", 0, 0, 0], ["Li", "3a", 0, 0, 0.4992], ["Ag", "3a", 0, 0, 0.1735], ["La", "3a", 0, 0, 0.8185], ["I", "9b", 0.0294, 0.3373, 0.0764], ["I", "9b", 0.0087, 0.678, 0.5795]], "relaxed_in": "r²SCAN+rVV10", "starting_structure": "a calculated one from the Alexandria database"}, "ground_state": {"method": "r²SCAN+rVV10", "program": "dft", "energy_above_hull_meV_per_atom": 43, "magnetic_order": "none"}, "notes_on_the_results": {"notes": ["By Löwdin's projections, I1's p orbital along the axis of Vzz holds 1.79 electrons, and the two across it 1.84 each on average; I2's p orbital along the axis of Vzz holds 1.81 electrons, and the two across it 1.82 each on average. These counts move charge from anions to cations, so they compare only between sites with like neighbours, and to about 0.03 electron. In our tests an imbalance of under 0.2 electron followed the gradient poorly.", "The remaining notes are on the crystal's structure and ground state.", "The crystal's relaxation moved far from the starting structure."]}, "run_times": {"this_property": ["r²SCAN+rVV10 single point with electric field gradients (10 atoms, 5×5×5 k-mesh): 69 s on 4 vCPUs (Intel Xeon).", "r²SCAN+rVV10 single point (10 atoms, 5×5×5 k-mesh): 86 s on 4 vCPUs (Intel Xeon).", "Together these used 10 vCPU-minutes."]}}